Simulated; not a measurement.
{"formula": "CaMn2AsO4", "space_group": "C2", "property": "electric field gradients and quadrupole couplings", "method": {"name": "r²SCAN+U (U = 1.7 eV on Mn)", "program": "dft", "known_error": "In our tests on 74 crystals, none a known magnet or with a U, 83 quadrupole couplings lay typically 10% from the measured ones, but small ones can be far off, and in four salts with nearly degenerate d orbitals Fe's Mössbauer splittings were mostly 1.6 to 3 times too large."}, "notes": ["The gradients are for atoms at rest. Vzz is the tensor's principal value of largest size. A coupling is the size of eQVzz/h, for the isotope's tabulated quadrupole moment Q (Stone, IAEA, INDC(NDS)-0833, 2021). A site's number counts its element's sites in the structure's order.", "The gradients are those of the magnetic state, whose order, uneven filling of the orbitals or slight distortion can give a site a gradient or an asymmetry that the structure's symmetry forbids. Where it makes a site's atoms differ, the largest is given. An NQR line leaves out the hyperfine field of that order, which would split it.", "The remaining notes are on the crystal's structure and ground state.", "In our tests on oxides, the gap in r²SCAN with a U missed measured ones by 0.5 eV on average, and was about as often too wide as too narrow.", "r²SCAN+U can choose the wrong magnetic order, or give one to a crystal that really has none."], "caution": "Some of these results are doubtful; see the notes after them.", "structure": {"cell": {"a": 8.593, "b": 9.77, "c": 6.273, "beta": 124.76}, "sites": [["Ca", "4c", 0.2481, 0, 0.2799], ["Mn", "4c", 0.015, 0.7102, 0.2649], ["Mn", "4c", 0.1924, 0.4115, 0.1615], ["As", "4c", 0.0659, 0.2069, 0.7438], ["O", "4c", 0.0206, 0.4953, 0.2598], ["O", "4c", 0.0864, 0.0256, 0.8149], ["O", "4c", 0.196, 0.7312, 0.6669], ["O", "4c", 0.1983, 0.7614, 0.1526]], "relaxed_in": "r²SCAN+U (U = 1.7 eV on Mn)", "starting_structure": "a calculated one from the Alexandria database"}, "values": {"sites": {"Ca": {"Vzz_1e21_V_per_m2": -2.4, "asymmetry": 0.99, "isotope": "43Ca", "quadrupole_coupling_size_MHz": 2.37, "highest_NQR_line_MHz": 0.454}, "Mn1": {"Vzz_1e21_V_per_m2": 4.57, "asymmetry": 0.61, "isotope": "55Mn", "quadrupole_coupling_size_MHz": 36.5, "highest_NQR_line_MHz": 10.3}, "Mn2": {"Vzz_1e21_V_per_m2": 8.37, "asymmetry": 0.59, "isotope": "55Mn", "quadrupole_coupling_size_MHz": 66.8, "highest_NQR_line_MHz": 18.9}, "As": {"Vzz_1e21_V_per_m2": -24.5, "asymmetry": 0.56, "Vzz_axis": "at 77° to its shortest bond (to O)", "isotope": "75As", "quadrupole_coupling_size_MHz": 184, "highest_NQR_line_MHz": 96.8}, "O1": {"Vzz_1e21_V_per_m2": -2.0, "asymmetry": 0.25, "isotope": "17O", "quadrupole_coupling_size_MHz": 1.24, "highest_NQR_line_MHz": 0.368}, "O2": {"Vzz_1e21_V_per_m2": 9.04, "asymmetry": 0.45, "isotope": "17O", "quadrupole_coupling_size_MHz": 5.59, "highest_NQR_line_MHz": 1.62}, "O3": {"Vzz_1e21_V_per_m2": -2.22, "asymmetry": 0.63, "isotope": "17O", "quadrupole_coupling_size_MHz": 1.37, "highest_NQR_line_MHz": 0.386}, "O4": {"Vzz_1e21_V_per_m2": 9.43, "asymmetry": 0.16, "isotope": "17O", "quadrupole_coupling_size_MHz": 5.84, "highest_NQR_line_MHz": 1.74}}}, "ground_state": {"method": "r²SCAN+U", "program": "dft", "energy_above_hull_meV_per_atom": 163, "magnetic_order": "antiferromagnetic"}, "notes_on_the_results": {"notes": ["By Löwdin's projections, As's p orbital along the axis of Vzz holds 1.17 electrons, and the two across it 0.70 each on average. These counts move charge from anions to cations, so they compare only between sites with like neighbours, and to about 0.03 electron. In our tests such counts followed large changes of a gradient, but not always those of about 10%.", "Where the asymmetry is near 1, Vzz's sign and axis say little.", "The remaining notes are on the crystal's structure and ground state.", "The crystal's relaxation began in space group C2/c with 16 atoms in the primitive cell, and didn't keep that symmetry."]}, "run_times": {"this_property": ["r²SCAN+U single point with electric field gradients (32 atoms, 96 k-points, spin-polarised): 8.2 min on 4 vCPUs (Intel Xeon).", "r²SCAN+U single point (32 atoms, 96 k-points, spin-polarised): 4.9 min on 16 vCPUs (Intel Xeon).", "Together these used 1.9 vCPU-hours."]}}